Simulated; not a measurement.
{"formula": "MgRh6Zn", "space_group": "C2/m", "property": "orbital make-up of the electronic states", "method": {"name": "r²SCAN, with Löwdin's projections of the states", "program": "our DFT code", "known_error": "In our tests on 61 crystals, our DFT code and VASP agreed within 0.05 eV on a centre and 1 point on a share nine times in ten, but another choice of orbitals often changes a share by 10 to 60% of itself, and typically moves a centre by 0.1 eV, or by 0.3 for an early metal's d and 0.7 for a metal's p."}, "notes": ["Our DFT code projects the states on free atoms' orbitals, made orthogonal by Löwdin's method, and our own script averages over energy, so counts and shares are approximate.", "A shell's centre is the mean energy of the middle 80% of its filled states, over all its element's atoms, and its marks are the means around their 10% and 90% points. Its count includes its share of the bonds, so a formally empty shell has one too.", "In our tests against measurement (in arXiv:1505.05245 and arXiv:2007.11150), r²SCAN put the d states of Zn and Cd 1.6 to 3.2 eV too high.", "Energies are from the Fermi level, and states are counted down to −12 eV, or −17 for Zn 3d. A shell may have gaps between its marks, so its centre is a mean and needn't be a level. Weight in a distant band can pull a mark far out, and the centre too.", "Densities of states are of both spins, and are converged to about 5%, except beside narrow peaks and in dips. Those at the Fermi level are averaged over about 0.1 eV, so beside a steep edge they take in its tail.", "The rest of the states lies in shells that aren't named, such as most elements' outer s, or in no orbital, as between the atoms. Most metals' empty p shells aren't projected on, so their neighbours' counts and shares take in part of that weight."], "structure": {"cell": {"a": 8.524, "b": 3.814, "c": 7.63, "beta": 116.6}, "sites": [["Mg", "2a", 0, 0, 0], ["Rh", "4i", 0.2492, 0, 0.8726], ["Rh", "4i", 0.2504, 0, 0.3768], ["Rh", "4i", 0.4991, 0, 0.254], ["Zn", "2c", 0, 0, 0.5]], "relaxed_in": "r²SCAN", "starting_structure": "a calculated one from the Alexandria database"}, "values": {"filled_shells": {"Rh 4d": {"electrons_per_atom": 8.4, "centre_eV": -2.67, "lower_mark_eV": -4.8, "upper_mark_eV": -0.6}, "Zn 3d": {"electrons_per_atom": 10.0, "centre_eV": -7.1, "lower_mark_eV": -7.2, "upper_mark_eV": -6.2}}, "states_at_the_fermi_level_per_eV_per_atom": 0.65, "mean_states_per_eV_per_atom_in_ranges_from_the_fermi_level": {"−1.5 to 0 eV": 1.32, "−0.3 to 0 eV": 0.81, "0 to 0.3 eV": 0.6, "0 to 1.5 eV": 0.72}, "shares_at_the_fermi_level_percent": {"Rh 4d": 87, "the rest": 12}, "states_at_the_fermi_level_per_eV_per_atom_of_its_element": {"Rh 4d": 0.76, "Zn 3d": 0.022}}, "ground_state": {"method": "r²SCAN", "program": "our DFT code", "energy_above_hull_meV_per_atom": 36, "magnetic_order": "none"}, "notes_on_the_results": {"notes": ["Within 1.5 eV of the Fermi level the density of states, per eV and atom and averaged over about 0.1 eV, is highest (1.76) at −0.85 eV. Within 1.5 eV of the Fermi level it is lowest (0.29) at the upper end of that range."]}, "run_times": {"this_property": ["Our DFT code, r²SCAN single point with density of states (8 atoms, 11×11×11 k-mesh, 20×20×20 k-mesh for the density of states): 80 s on 16 vCPUs (AMD EPYC)."]}}